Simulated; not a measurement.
{"formula": "Rb2(H3PO4)(SeO4)", "space_group": "Pc", "property": "effective masses", "method": {"name": "r²SCAN without spin–orbit coupling or phonons, as the bare bands' conductivity masses, averaged over each edge's carriers at 300 K", "program": "The DFT code and BoltzTraP2 26.3.1", "known_error": "We have no test on bands as narrow as its holes', whose masses depend strongly on the functional, and whose real carriers often hop as small polarons, while in our tests the electrons' masses of 12 semiconductors were 8% off HSE06's."}, "notes": ["A carrier's mass is the harmonic mean over directions.", "The distance to the next band is the least at one k-point, among the states within 0.1 eV of the edge.", "A density-of-states mass gives the effective density of states at 300 K, and can lie under the conductivity mass where a band isn't parabolic.", "Values are capped at 50 mₑ. A heavier mass is only rough, and the interpolation's noise can make it far too light.", "Coordinates of k are in the reciprocal axes of the conventional cell.", "The remaining notes are on the crystal's structure and ground state.", "The gap in r²SCAN is typically 20 to 30% too narrow, by our tests."], "caution": "The crystal's structure or ground state is in some doubt; see the notes after the results.", "values": {"electron_mass_mₑ": 0.7, "electron_masses_by_direction_mₑ": {"at 11° from the normal to the ab plane": 0.66, "along b": 0.7, "at 11° from a": 0.74}, "electron_density_of_states_mass_mₑ": 0.68, "effective_density_of_conduction_states_at_300_K_per_cm3": 1.4e+19, "conduction_bottom_at": "Γ", "distance_to_the_next_conduction_band_eV": 0.95, "hole_mass_mₑ": 11, "hole_masses_by_direction_mₑ": {"at 12° from [101]": 6.0, "at 7° from [10−1]": 11, "along b": "over 50"}, "hole_density_of_states_mass_mₑ": 9.5, "effective_density_of_valence_states_at_300_K_per_cm3": 7.3e+20, "valence_top_at": "zone-boundary point k = (0.5, 0, 0)", "distance_to_the_next_valence_band_eV": 0.0}, "structure": {"cell": {"a": 7.478, "b": 7.7, "c": 9.683, "beta": 128.17}, "sites": [["Rb", "2a", 0, 0.0689, 0], ["Rb", "2a", 0.2165, 0.4373, 0.436], ["H", "2a", 0.5089, 0.3417, 0.8344], ["H", "2a", 0.6421, 0.2626, 0.2519], ["H", "2a", 0.7306, 0.2267, 0.6061], ["P", "2a", 0.762, 0.4449, 0.4727], ["Se", "2a", 0.469, 0.0626, 0.9695], ["O", "2a", 0.2641, 0.0791, 0.3829], ["O", "2a", 0.4327, 0.2181, 0.0687], ["O", "2a", 0.4662, 0.1527, 0.8125], ["O", "2a", 0.5202, 0.4756, 0.8333], ["O", "2a", 0.7202, 0.0285, 0.6138], ["O", "2a", 0.7846, 0.2935, 0.3761], ["O", "2a", 0.7589, 0.3571, 0.618], ["O", "2a", 0.9509, 0.4282, 0.0537]], "relaxed_in": "r²SCAN", "starting_structure": "a calculated one from the Materials Project"}, "ground_state": {"method": "r²SCAN", "program": "dft", "energy_above_hull_meV_per_atom": 0, "magnetic_order": "none"}, "notes_on_the_results": {"notes": ["Holes, whose edge lies at the zone-boundary point k = (0.5, 0, 0): 5.96 mₑ at 12° from [101], 10.7 at 7° from [10−1] and 160 along b, with a harmonic mean of 11.2. Their density-of-states mass, with all bands and valleys, is 9.47 mₑ. At the edge's own wavevector, the next band lies 0.16 eV lower. Among the states within 0.1 eV of the edge, that vertical distance falls to zero.", "The remaining notes are on the crystal's structure and ground state.", "Learned potentials relaxed some other structures of this formula and put them higher, and DFT didn't calculate them, so one may still be lower."]}, "run_times": {"this_property": ["r²SCAN single point with band energies, 5 runs (30 atoms, 3×3×3 k-mesh): from 25 s (bands at 44 k-points) to 62 s (bands at 320 k-points) on 16 vCPUs (AMD EPYC), summing to 3.7 min.", "BoltzTraP2, band interpolation and Boltzmann transport (30 atoms, 9 bands, 468 irreducible k-points): 5 s on 4 vCPUs (AMD EPYC).", "Together these used 60 vCPU-minutes."]}}